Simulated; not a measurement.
{"formula": "ZrTiNi2", "space_group": "Amm2", "property": "electric field gradients and quadrupole couplings", "method": {"name": "r²SCAN", "program": "our DFT code", "known_error": "In our tests on 74 crystals, 83 quadrupole couplings of various elements lay typically 10% from the measured ones, and within 25% four times in five, though small ones can be far off."}, "notes": ["The gradients are for atoms at rest. Vzz is the tensor's principal value of largest size. A coupling is the size of eQVzz/h, for the isotope's tabulated quadrupole moment Q (Stone, IAEA, INDC(NDS)-0833, 2021). A site's number counts its element's sites in the structure's order."], "caution": "Some of these results are doubtful; see the notes after them.", "values": {"sites": {"Zr": {"Vzz_1e21_V_per_m2": 4.74, "asymmetry": 0.57, "isotope": "91Zr", "quadrupole_coupling_size_MHz": 20.2, "highest_NQR_line_MHz": 5.73}, "Ti": {"Vzz_1e21_V_per_m2": -0.69, "asymmetry": 0.82, "Vzz_axis": "along c (towards a neighbouring Ni)", "isotope": "49Ti", "quadrupole_coupling_size_MHz": 4.14, "highest_NQR_line_MHz": 0.823}, "Ni1": {"Vzz_1e21_V_per_m2": 3.44, "asymmetry": 0.09, "isotope": "61Ni", "quadrupole_coupling_size_MHz": 13.5, "highest_NQR_line_MHz": 6.75}, "Ni2": {"Vzz_1e21_V_per_m2": 5.62, "asymmetry": 0.69, "isotope": "61Ni", "quadrupole_coupling_size_MHz": 22.0, "highest_NQR_line_MHz": 11.9}}}, "structure": {"cell": {"a": 3.992, "b": 3.106, "c": 9.745}, "sites": [["Zr", "2a", 0, 0, 0], ["Ti", "2b", 0.5, 0, 0.279], ["Ni", "2a", 0, 0, 0.7299], ["Ni", "2b", 0.5, 0, 0.5644]], "relaxed_in": "r²SCAN", "starting_structure": "a calculated one from the Materials Project"}, "ground_state": {"method": "r²SCAN", "program": "our DFT code", "energy_above_hull_meV_per_atom": 39, "magnetic_order": "none"}, "notes_on_the_results": {"notes": ["The gradient at Ni1 and Ni2 is less sure than the known error says. In our repeats of gradients over 0.3 × 10²¹ V/m² that passed our other checks, our DFT code's and VASP's sizes differed by over a quarter at 17 of 48 sites of Ni and 12 of 44 of Ir, against 4% of all others.", "At Zr, Ni1 and Ni2, a coarser mesh of k-points may change the gradient by up to a quarter, or by 0.04 × 10²¹ V/m² where it is small.", "Where the asymmetry is near 1, Vzz's sign and axis say little.", "The remaining notes are on the crystal's structure and ground state.", "Another structure of this formula, one from Alexandria in space group P2_1/m, lies 33 meV per atom below the crystal."]}, "run_times": {"this_property": ["Our DFT code, r²SCAN single point with electric field gradients, 2 runs (4 atoms): 48 s (6,480 k-points) and 2.4 min (16,416 k-points) on 16 vCPUs (Intel Xeon)."]}}